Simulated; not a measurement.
{"material": "amorphous Al₈₀Zr₂₀ oxide", "nominal_atomic_percent": {"Al": 30.77, "O": 61.54, "Zr": 7.69}, "how_its_cells_were_made": "The learned potential PET-MAD-S 1.6 cooled 6 melts of about 98 atoms (starting temperature 3100 to 4100 K) at 69 to 90 K/ps, with its pressure corrected to DFT's, to 45% of their starting temperature, and then to 300 K in a few ps. VASP, in r²SCAN+rVV10 without spin, then relaxed each glass's atoms and volume at 0 K. Springs kept the hot anions from pairing. So fast a quench leaves more disorder than a real glass has, and the composition may really crystallise or unmix.", "cell": "Number 4 of 6. One cell's values scatter about the glass's.", "atoms_in_the_cell": {"Al": 30, "O": 59, "Zr": 7}, "structure": {"method": "A learned potential's quench, last relaxed in r²SCAN+rVV10 by our DFT code.", "cubic_cell_side_angstrom": 10.177, "positions_angstrom": {"Al": [[5.22, 6.13, 4.39], [0.42, 9.1, 2.43], [3.94, 7.05, 6.61], [7.45, 9.36, 5.73], [7.26, 6.21, 5.95], [1.68, 8.95, 5.44], [7.04, 3.43, 4.49], [7.36, 2.63, 9.55], [5.72, 3.2, 2.26], [10.04, 2.37, 10.01], [3.76, 2.26, 4.52], [1.59, 4.82, 8.44], [1.01, 4.02, 5.42], [8.97, 0.46, 8.11], [6.15, 9.0, 8.4], [3.65, 6.34, 9.09], [2.85, 5.13, 3.94], [3.75, 5.16, 1.38], [0.7, 3.87, 2.42], [4.49, 9.85, 5.88], [0.03, 6.77, 4.4], [4.1, 3.44, 9.39], [4.3, 8.29, 0.34], [8.1, 8.54, 0.16], [9.1, 3.76, 7.24], [9.34, 5.31, 0.07], [3.26, 9.67, 3.02], [5.95, 8.82, 3.02], [5.11, 1.1, 0.16], [2.32, 1.5, 1.48]], "O": [[9.71, 9.13, 0.77], [8.11, 6.67, 0.7], [2.66, 6.15, 7.64], [2.31, 4.55, 2.3], [1.12, 5.45, 4.32], [4.87, 3.89, 0.89], [5.66, 7.1, 5.9], [5.99, 9.7, 6.77], [0.43, 2.65, 6.54], [8.07, 7.82, 6.32], [9.95, 8.93, 8.16], [8.01, 5.45, 7.48], [4.94, 4.89, 8.57], [2.57, 10.13, 8.46], [8.5, 1.97, 0.63], [5.34, 2.75, 3.96], [0.91, 2.48, 1.27], [3.75, 1.28, 6.0], [6.05, 1.55, 1.6], [2.81, 4.98, 9.95], [9.77, 7.58, 2.93], [7.22, 9.59, 4.03], [7.64, 10.03, 9.12], [0.37, 3.08, 3.96], [4.41, 8.88, 1.95], [1.85, 8.84, 3.67], [6.31, 7.08, 3.26], [5.1, 9.64, 9.71], [2.64, 3.24, 8.18], [3.54, 6.33, 5.02], [4.81, 7.53, 8.28], [8.64, 5.98, 4.66], [7.08, 9.12, 1.55], [4.43, 5.29, 3.03], [3.07, 1.33, 3.1], [2.75, 3.63, 4.99], [4.82, 6.55, 0.47], [1.12, 0.39, 5.76], [6.31, 4.91, 5.16], [4.65, 9.56, 4.18], [9.79, 0.32, 3.19], [2.7, 7.78, 9.97], [7.1, 4.24, 2.75], [0.1, 3.98, 9.29], [0.36, 5.0, 6.91], [1.87, 9.94, 1.4], [9.65, 4.9, 1.76], [0.15, 6.44, 9.24], [3.5, 1.83, 0.25], [8.35, 3.26, 5.7], [0.36, 1.05, 8.96], [5.68, 2.29, 9.15], [8.49, 2.36, 8.24], [8.6, 0.37, 6.36], [7.87, 1.96, 3.74], [7.69, 4.37, 9.89], [0.56, 7.68, 5.8], [3.22, 8.69, 6.27], [7.29, 7.7, 8.9]], "Zr": [[1.25, 9.15, 9.57], [9.62, 7.05, 7.44], [8.01, 6.06, 2.67], [6.49, 5.87, 9.28], [9.56, 1.57, 4.94], [2.05, 1.46, 7.33], [7.99, 0.68, 2.24]]}}, "density": {"method": "The volume that VASP's r²SCAN+rVV10 gave after the learned potential's quench.", "known_error": "It was 4% from the measured density (root mean square) in 45 oxide glasses and dense films.", "g_per_cm3": 3.77}, "thermal_conductivity": {"method": "Calculated by the harmonic theory of Allen and Feldman, in r²SCAN+rVV10 without spin, by our plane-wave PAW DFT code. That relaxed the cell's atoms again at its volume, to 0.003 eV/Å, and found its force constants by perturbation theory, at 500 eV and Γ. They were interpolated to 4×4×4 wavevectors, with the long-ranged forces of the Born charges. A mode's diffusivity sums its couplings to the others by the heat flux, and we gave that sum's delta function a Gaussian's standard deviation of 1.5 meV, which is four spacings of the lower half of the modes. The modes have Bose–Einstein statistics, and the structure is frozen at every temperature. Anharmonicity, the long free paths of sound waves, any electrons' heat and a film's interfaces are left out.", "known_error": "It usually reads low, and it failed its check on films. For about 55 bulk oxide glasses at room temperature, it gave a median 0.8 of the measured value, and 0.65 to 1.1 for eight in ten. About a quarter of those were measured as diffusivities, which we multiplied by our own heat capacities. For 19 oxide and nitride films the median was 0.8 too, but that range was 0.5 to 1.6, and it predicted the changes between one laboratory's films no better than assuming none. In–Zn and In–Ga–Zn oxides read 0.45 to 0.75, and no oxide of Hf or Zr could be checked. Other temperatures are nearly unchecked, and the cold values can be much lower still, as Si₃N₄'s was at 100 K.", "at_300_k_w_per_m_k": 1.33, "along_x_y_and_z_at_300_k_w_per_m_k": [1.33, 1.28, 1.38], "by_temperature_w_per_m_k": {"100 K": 0.518, "150 K": 0.81, "200 K": 1.04, "250 K": 1.21, "300 K": 1.33, "400 K": 1.49, "500 K": 1.58, "600 K": 1.64}}, "dielectric_response": {"method": "Perturbation theory in r²SCAN+rVV10 by our DFT code, on a shifted 2×2×2 mesh, with the ions' part from the harmonic modes at Γ. One soft mode can dominate that part in a cell.", "known_error": "These weren't themselves checked against measurements. In 356 oxide cells both constants were a median 2% above those of a method in VASP, whose static constant erred by about 25% against measured oxides. That one was 1.6 to 1.8 times too high for five of nine films with much La or Zr, and only 0.4 to 0.6 of the four highest measured constants, those of Nb₂O₅, SrTa₂O₆, LaLuO₃ and a bismuth borate.", "electronic_dielectric_constant": 3.23, "static_dielectric_constant": 12.1, "mean_born_charges_e": {"Al": 2.86, "O": -2.01, "Zr": 4.69}}, "run_times": ["r²SCAN+rVV10 relaxation, perturbation theory with a field and Allen–Feldman sums in our DFT code (96 atoms): 290 s on 16 vCPUs (AMD EPYC)."]}